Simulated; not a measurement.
{"formula": "RbKS", "space_group": "Pnma", "property": "point defect", "of": {"defect": "K vacancy"}, "method": {"name": "r²SCAN+rVV10 supercell at one k-point, searched from several starting structures in PBEsol, corrected for its size, and set against HSE06's band edges", "program": "VASP 6.6.1, with our DFT code for the band edges and the permittivity, and pydefect 0.10.1 for the correction", "known_error": "This sort of defect wasn't checked systematically, but donors' levels deeper than 0.1 eV were 0.4 eV from measured ones on average, and anion vacancies' 0.6 eV, and localised holes were up to 0.8 eV too deep; formation energies were 0.5 eV off for Schottky and Frenkel pairs, nearly all in halides, and a like calculation of neutral oxygen vacancies was 0.8 eV off."}, "notes": ["Charges from +1 to −1 were calculated, in a supercell of 48 atoms whose images lie 12.4 Å apart. There, at one mean-value k-point, away from Γ, VASP relaxed five defect structures with PBEsol, and then, with r²SCAN+rVV10, the best at each charge that the defect held. A relaxation stops, often at its first step in the second functional, once it is predicted to gain under 4 meV more in the first or 8 meV in the second, and that gain is counted. One that runs out of steps may have up to 50 meV left. The size correction (after Kumagai and Oba) uses a static permittivity of 7.3 to 8.0 by axis.", "The remaining notes are on the crystal's structure and ground state.", "The gap in r²SCAN+rVV10 is typically 20 to 30% too narrow, by our tests."], "caution": "Some of these results are doubtful; see the notes after them.", "structure": {"cell": {"a": 8.135, "b": 4.977, "c": 9.38}, "sites": [["Rb", "4c", 0.0209, 0.25, 0.1821], ["K", "4c", 0.1502, 0.25, 0.576], ["S", "4c", 0.2635, 0.25, 0.8923]], "relaxed_in": "r²SCAN+rVV10", "starting_structure": "a calculated one from the Materials Project"}, "values": {"host_band_gap_eV": 3.41, "stable_charges": [0, -1], "further_charges_may_be_stable": true, "transition_levels": [{"charges": "0/-1", "above_valence_band_eV": 0.96, "below_conduction_band_eV": 2.45, "kind": "hole localised at the defect"}], "formation_energy_with_fermi_level_at_valence_band_top_eV": {"0": 0.98, "-1": 1.94}, "formation_energy_with_fermi_level_in_mid_gap_eV": 0.23, "growth_for_these_energies": {"favours_the_defect": "most", "chemical_potentials_from_elements_at_0_K_eV": {"K": -1.61}, "in_equilibrium_with": ["solid Rb₂S₂ from the Materials Project"]}, "opposite_growth": {"chemical_potentials_from_elements_at_0_K_eV": {"K": 0.0}, "in_equilibrium_with": ["elemental K"], "adds_to_formation_energy_eV": 1.61}, "unpaired_electrons": {"0": 1, "-1": 0}, "capture_of_a_carrier": {"charge_before": 0, "captures": "electron", "zero_phonon_line_eV": 2.45, "relaxation_energy_eV": 0.54, "mean_phonon_energy_meV": 18, "huang_rhys_factor": 31.0, "classical_barrier_to_nonradiative_capture_eV": 1.67, "emission_peak_if_radiative_eV": 1.91, "emission_width_at_300_K_eV": 0.4}}, "ground_state": {"method": "r²SCAN+rVV10", "program": "our DFT code", "energy_above_hull_meV_per_atom": 0, "magnetic_order": "none"}, "notes_on_the_results": {"notes": ["Aligned by the mean electrostatic potential, HSE06's valence-band top lies 0.42 eV below r²SCAN+rVV10's, and its conduction-band bottom 0.11 eV above r²SCAN+rVV10's, whose gap is 2.88 eV with the supercell's settings. Unless it is said below, a deep level stays put while those edges move, so its depth changes by that edge's shift.", "At the level (0/−1) the hole is localised on a single S (one with 3 K and 5 Rb neighbours). Its energy is taken from the orbital that it empties, in the distorted cell with that orbital filled, since r²SCAN would spread it out, and moves with the valence-band top from r²SCAN to HSE06. It isn't known whether the defect can turn positive, since no starting structure put a second hole into the first one's distortion.", "At a charge of −1, its 4 nearest S (at first 3.11 to 3.16 Å away) move about 0.15 Å outwards, its 4 nearest Rb (at first 3.64 to 3.79 Å away) move about 0.3 Å inwards, and its 2 nearest K (at first 3.77 Å away) move about 0.15 Å inwards. At a charge of 0 the defect has the localised hole. 76% of its orbital is on one S. The S's 3 bonds to K, of 3.09 Å, lengthen by 0.07 Å, and its 5 bonds to Rb, of 3.33 to 3.49 Å, lengthen by between 0.12 and 0.17 Å.", "At a charge of 0 the defect can capture an electron from the conduction-band bottom, which frees 2.45 eV. The atoms then move, by 4.3 amu^½ Å in mass-weighted distance, and give 0.54 eV to phonons, so the emission peaks at 1.91 eV. Of that relaxation, 0.27 eV is the correction for the cell's size, mostly for the ions' polarisation beyond it. The motion and its forces are only those within the cell. By the forces that set off that motion, the phonons' mean energy is 18 meV, and so the Huang–Rhys factor is 31. That makes the band 0.23 eV wide at half its height in the cold, and 0.40 eV at 300 K. The two states' parabolas cross 1.7 eV up, which is the classical barrier to capture without light. Any error in HSE06's gap passes into these energies. Stiff modes rule the phonons' mean energy, so the Huang–Rhys factor is a lower bound. In our tests in GaN, this method's emission peaks were 0.15 to 0.9 eV too low.", "By this method a hole also traps itself in the perfect crystal, by 0.30 eV, so no more than the rest of its depth binds it to the defect.", "With the Fermi level less than 1.47 eV below the conduction-band bottom its energy is below zero, so it would form until it had pushed the Fermi level back.", "HSE06 often makes so wide a gap too narrow, by a few tenths of an eV or, in the widest, by over 2 eV, so levels may lie further from one edge or both than is given, and one just inside the true gap may be missed. The edges' error also passes into the formation energies of charged states, and of those with a shallow or localised carrier.", "The remaining notes are on the crystal's structure and ground state.", "Learned potentials relaxed some other structures of this formula and put them higher, and DFT didn't calculate them, so one may still be lower."]}, "run_times": {"this_property": ["Our DFT code, r²SCAN single point, 2 runs (12 atoms): 12 s (24 k-points) and 26 s (108 k-points) on 4 vCPUs (AMD EPYC).", "Our DFT code, r²SCAN single point with band energies (12 atoms, 24 k-points, bands at 54 k-points): 8 s on 16 vCPUs (AMD EPYC).", "Our DFT code, r²SCAN single point with band energies (12 atoms, 24 k-points, bands at 4 k-points): 13 s on 4 vCPUs (AMD EPYC).", "Our DFT code, HSE06 single point (12 atoms, 45 k-points): 69 s on 16 vCPUs (AMD EPYC).", "Our DFT code, r²SCAN single point with band energies (12 atoms, 54 k-points, bands at 4 k-points): 10 s on 4 vCPUs (AMD EPYC).", "Our DFT code, r²SCAN DFPT Γ-point phonons, permittivity and Born charges with their ground state (12 atoms, 54 k-points, further k-points of its own for the field's response): 37 s on 16 vCPUs (AMD EPYC).", "pydefect, finite-size charge corrections, 10 runs: 2 to 3 s each on 4 vCPUs (AMD EPYC), summing to 21 s.", "Its runs, timed or not, include those on the perfect crystal, and any on an element, but not those behind its hull of competing phases."]}}